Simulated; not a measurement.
{"formula": "C10H18O4", "space_group": "P-1", "property": "refractive index and optical absorption", "method": {"name": "r²SCAN+rVV10 by independent particles, moved to HSE06's gap, without excitons, local fields, phonons or spin–orbit coupling", "program": "dft", "known_error": "In our tests on three crystals of molecules or rare-gas atoms the refractive index was 6 to 9% too high, partly because their relaxed cells are denser than the measured ones."}, "notes": ["Local fields, which are strong in a molecule or a molecular ion, would lower the index most along its bonds, and can halve the birefringence, though they hardly changed a carbonate's.", "The onsets rest on HSE06's gap, which is too narrow in such crystals, and leave out excitons, which lower a real edge and so take back much of that error, or reverse it. In our two tests, that gap lay 0.3 and 0.4 eV above the measured edge of absorption.", "The remaining notes are on the crystal's structure and ground state.", "In a crystal of molecules, the gap in r²SCAN+rVV10 was typically 35 to 45% narrower than by G₀W₀ in our tests."], "structure": {"cell": {"a": 4.222, "b": 7.731, "c": 8.593, "alpha": 113.41, "beta": 89.92, "gamma": 98.31}, "sites": [["C", "2i", 0.0313, 0.4939, 0.0842], ["C", "2i", 0.1892, 0.3251, 0.0644], ["C", "2i", 0.2366, 0.0974, 0.359], ["C", "2i", 0.323, 0.1311, 0.2019], ["C", "2i", 0.3614, 0.2669, 0.5232], ["H", "2i", -0.024, 0.0595, 0.3559], ["H", "2i", 0.1883, 0.5121, 0.8502], ["H", "2i", 0.1914, 0.6215, 0.1691], ["H", "2i", 0.2561, 0.3925, 0.5357], ["H", "2i", 0.241, 0.0064, 0.0858], ["H", "2i", 0.3048, 0.2352, 0.6339], ["H", "2i", 0.3376, 0.9712, 0.35], ["H", "2i", 0.378, 0.6948, 0.474], ["H", "2i", 0.4184, 0.8293, 0.8003], ["O", "2i", 0.1689, 0.2885, 0.2041], ["O", "2i", 0.3236, 0.2337, 0.9402]], "relaxed_in": "r²SCAN+rVV10", "starting_structure": "a measured one from the Crystallography Open Database"}, "values": {"refractive_index_at_long_wavelengths": 1.56, "electronic_permittivity": 2.44, "refractive_index_at_589_nm": 1.57, "refractive_index_at_589_nm_by_polarisation": {"at 39° from a": 1.51, "at 22° from b": 1.58, "at 30° from c": 1.62}, "birefringence_at_long_wavelengths": 0.103, "birefringence_at_589_nm": 0.108, "abbe_number": 72, "onset_of_direct_absorption_at_1_per_μm_eV": 7.51, "onset_above_band_gap_eV": 0.84, "onset_of_direct_absorption_at_10_per_μm_eV": 7.77, "direct_absorption_at_589_nm_per_μm": 0, "efficiency_of_an_ideal_solar_cell_0.5_μm_thick_by_direct_absorption_percent": 0.0}, "ground_state": {"method": "r²SCAN+rVV10", "program": "dft", "energy_above_hull_meV_per_atom": 116, "magnetic_order": "none"}, "notes_on_the_results": {"notes": ["Every transition is moved up by 1.42 eV, which makes the least direct gap 6.74 eV, as in HSE06. The band gap in HSE06 is 6.68 eV, and without phonons nothing is absorbed between the two.", "The transition across r²SCAN+rVV10's least direct gap, at Γ, is weak: its Kane energy 2|p|²/m is 0.02 eV, as a mean over polarisations. The first transition at that point whose mean Kane energy is 1 eV or more lies 1.06 eV higher.", "Direct absorption that is under 1 per μm, but can still matter in a thick piece, begins at the least direct gap of 6.74 eV.", "Some polarisation reaches 1 per μm at 7.41 eV, and at 7.83 eV all of them do, a spread of 0.41 eV. The first polarisation lies at 38° from a and the last at 26° from b, 89° apart.", "Up to 14 eV, the mean ε₂, smoothed by 0.1 eV, has peaks of 1.1 at 7.9 eV, 1.2 at 8.3 eV and 1.4 at 9.4 eV.", "The remaining notes are on the crystal's structure and ground state.", "Its volume ends 7% smaller than in the measured structure from which it began. The calculation leaves out thermal and zero-point expansion."]}, "run_times": {"this_property": ["HSE06 single point with band energies (32 atoms, 30 k-points, bands at 7 k-points): 15 s on 16 vCPUs (AMD EPYC).", "r²SCAN+rVV10 single point with independent-particle optics (32 atoms, 72 k-points, 110 bands, k·p interpolation between the k-points): 17 s on 16 vCPUs (AMD EPYC).", "r²SCAN+rVV10 single point with independent-particle optics (32 atoms, 72 k-points, 1 k-point for the optics, 49 empty bands): 15 s on 16 vCPUs (AMD EPYC).", "Together these used 13 vCPU-minutes."]}}